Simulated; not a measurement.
{"formula": "Rb2FeBr4", "space_group": "P-1", "property": "orbital make-up of the electronic states", "method": {"name": "r²SCAN+U+rVV10 (U = 2.5 eV on Fe), with Löwdin's projections of the states", "program": "our DFT code", "known_error": "In our tests on eleven compounds of Cr to Ni, VASP's U, which acts on other orbitals than our DFT code's, gave the d states 1 to 9 points more of the valence edge, in one made the lowest empty state another band's, and moved the d states' centre up by up to 0.4 eV and the anion's p down by up to 0.6 in the five where those were compared, while another choice of orbitals often changes a share by 10 to 60% of itself."}, "notes": ["Our DFT code projects the states on free atoms' orbitals, made orthogonal by Löwdin's method, and our own script averages over energy, so counts and shares are approximate.", "A shell's centre is the mean energy of the middle 80% of its filled states, over all its element's atoms, and its marks are the means around their 10% and 90% points. Its count includes its share of the bonds, so a formally empty shell has one too.", "Energies are from the valence-band top, and states are counted down to −12 eV, or −17 for Rb 4p and Br 4p. A shell may have gaps between its marks, so its centre is a mean and needn't be a level. Weight in a distant band can pull a mark far out, and the centre too.", "The U lowers the filled states of the shell that it acts on and raises the empty ones, so these figures depend on its size.", "The shares of the highest filled and the lowest empty state are means over any states that are degenerate with them. Those within 0.3 eV can differ, since a flatter band nearby can outweigh that state.", "The rest of the states lies in shells that aren't named, such as most elements' outer s, or in no orbital, as between the atoms. Most metals' empty p shells aren't projected on, so their neighbours' counts and shares take in part of that weight.", "These states are calculated without spin–orbit coupling, which would split Br 4p and Rb 4p.", "The remaining notes are on the crystal's structure and ground state.", "In our tests on five chlorides and bromides, the gap in r²SCAN with a U was up to 1.5 eV too narrow.", "r²SCAN+U+rVV10 can choose the wrong magnetic order, or give one to a crystal that really has none.", "With a U, an order of the d orbitals can distort a crystal far more than it really does."], "caution": "The crystal's structure or ground state is in some doubt; see the notes after the results.", "structure": {"cell": {"a": 7.102, "b": 7.474, "c": 9.741, "alpha": 89.46, "beta": 69.56, "gamma": 89.68}, "sites": [["Rb", "2i", 0.1952, 0.2448, 0.4629], ["Rb", "2i", 0.2992, 0.2526, 0.9147], ["Fe", "2i", 0.2059, 0.7478, 0.7153], ["Br", "2i", 0.0219, 0.9939, 0.2185], ["Br", "2i", 0.0234, 0.5079, 0.2247], ["Br", "2i", 0.3687, 0.7484, 0.4458], ["Br", "2i", 0.4211, 0.7537, 0.8623]], "relaxed_in": "r²SCAN+U+rVV10 (U = 2.5 eV on Fe)", "starting_structure": "a calculated one from the Alexandria database"}, "values": {"filled_shells": {"Rb 4p": {"electrons_per_atom": 6.0, "centre_eV": -9.95, "lower_mark_eV": -10.0, "upper_mark_eV": -9.9}, "Fe 3d": {"electrons_per_atom": 6.2, "centre_eV": -3.69, "lower_mark_eV": -5.0, "upper_mark_eV": -0.4}, "Br 4p": {"electrons_per_atom": 5.7, "centre_eV": -1.93, "lower_mark_eV": -3.3, "upper_mark_eV": -1.0}}, "shares_within_0.3_eV_of_the_valence_band_top_percent": {"Fe 3d": 69, "Br 4p": 30, "the rest": 1}, "shares_within_0.3_eV_of_the_conduction_band_bottom_percent": {"Fe 3d": 88, "Br 4p": 7, "the rest": 5}, "shares_of_the_highest_filled_state_percent": {"Fe 3d": 67, "Br 4p": 32, "the rest": 1}, "shares_of_the_lowest_empty_state_percent": {"Fe 3d": 90, "Br 4p": 6, "the rest": 4}}, "ground_state": {"method": "r²SCAN+U+rVV10", "program": "our DFT code", "energy_above_hull_meV_per_atom": 11, "magnetic_order": "antiferromagnetic"}, "notes_on_the_results": {"notes": ["The highest energy at which Rb 4p holds most of the states is −9.83 eV, and the next band begins 4.75 eV above that.", "The remaining notes are on the crystal's structure and ground state.", "The crystal's relaxation began in space group P2_1/m with 14 atoms in the primitive cell, and didn't keep that symmetry.", "The electrons with a U may settle in several states, and this is the lowest that a search found in this cell."]}, "run_times": {"this_property": ["Our DFT code, r²SCAN+U+rVV10 single point with density of states (28 atoms, 3×3×3 k-mesh, 6×6×6 k-mesh for the density of states, spin-polarised): 5.4 min on 16 vCPUs (Intel Xeon)."]}}